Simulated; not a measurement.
{"formula": "MgCd2O3", "space_group": "Cc", "property": "phonon spectrum", "method": {"name": "harmonic phonons by finite displacements in r²SCAN", "program": "The DFT code for the forces and phonopy 4.13 for the dynamical matrices, with our own scripts for the force constants, their interpolation and the sums", "known_error": "In our tests of r²SCAN on insulators without moments, the highest optical frequency at Γ, without any longitudinal shift, was typically 1.3% from the measured one (91 crystals) and the entropy at 298 K 1.2% (62), with nine in ten within about 6 and 4%, but one soft polar mode was 30% too low. Those tests had phonopy's usual interpolation, and not this one, which hasn't been tested against measurement. It's least sure for the softest sound waves, which it can make too stiff or too soft, and so for the displacements, above all in layers, chains or molecules."}, "notes": ["The force constants are from frozen waves at 6 distinct wavevectors, on a superlattice that is at least 11 Å across.", "The LO–TO splitting is from Born charges and ε∞ found by perturbation theory with r²SCAN.", "The optical frequencies at Γ are without the shift of the longitudinal modes.", "The sums over the modes are given whether or not the crystal survives to each temperature, and leave out anharmonicity and thermal expansion.", "An instability between the calculated wavevectors could be missed, as could a weak one to a uniform strain.", "The Debye temperature is that of a Debye spectrum with the same mean frequency, and can lie far from the usual one, which rests on the sound waves.", "Wavevectors q are in the reciprocal axes of the conventional cell. After ≡ comes the shortest equivalent one.", "The remaining notes are on the crystal's structure and ground state.", "The gap of an oxide of Zn, Cd, In or tetravalent Sn in r²SCAN is often half the real one."], "caution": "The crystal's structure or ground state is in some doubt; see the notes after the results.", "structure": {"cell": {"a": 5.968, "b": 10.457, "c": 5.924, "beta": 108.53}, "sites": [["Mg", "4a", 0, 0.0795, 0], ["Cd", "4a", 0.0026, 0.2433, 0.4986], ["Cd", "4a", 0.4964, 0.0841, 0.4985], ["O", "4a", 0.1088, 0.0676, 0.3522], ["O", "4a", 0.1174, 0.2349, 0.8893], ["O", "4a", 0.1526, 0.4147, 0.3887]], "relaxed_in": "r²SCAN", "starting_structure": "a calculated one from the Alexandria database"}, "values": {"has_imaginary_modes": false, "highest_frequency_cm-1": 586, "optical_frequencies_at_gamma_cm-1": [59, 65, 73, 81, 106, 108, 124, 132, 142, 191, 242, 263, 271, 293, 341, 360, 374, 377, 399, 400, 411, 417, 448, 450, 456, 463, 489, 511, 517, 520, 525, 529, 530], "highest_longitudinal_frequency_at_gamma_cm-1": 586, "frequencies_at_zone_boundary_cm-1": {"q = (1, 0, 0) ≡ (0, 1, 0)": [44, 44, 61, 67, 79, 82, 88, 90, 102, 122, 128, 138, 200, 234, 272, 281, 288, 333, 359, 367, 382, 383, 409, 424, 425, 449, 457, 463, 469, 500, 511, 519, 522, 529, 562, 565], "q = (0, 0, 1/2)": [46, 46, 49, 49, 75, 75, 103, 103, 127, 127, 138, 138, 224, 224, 262, 262, 300, 300, 378, 378, 391, 391, 414, 414, 439, 439, 453, 453, 486, 486, 519, 519, 524, 524, 562, 562], "q = (1/2, 1/2, 0)": [49, 60, 69, 73, 85, 85, 96, 99, 109, 122, 135, 140, 193, 243, 264, 269, 296, 330, 355, 378, 382, 393, 411, 421, 424, 438, 456, 462, 486, 493, 513, 524, 526, 533, 549, 572], "q = (1/2, 1/2, 1/2)": [52, 57, 69, 71, 74, 78, 88, 92, 104, 114, 125, 136, 223, 229, 265, 274, 309, 313, 368, 376, 379, 388, 392, 400, 432, 442, 451, 472, 487, 494, 517, 524, 530, 536, 549, 564], "q = (1, 0, 1/2) ≡ (0, 1, 1/2)": [64, 64, 73, 73, 85, 85, 98, 98, 110, 110, 139, 139, 226, 226, 271, 271, 301, 301, 368, 368, 390, 390, 404, 404, 437, 437, 453, 453, 495, 495, 524, 524, 536, 536, 554, 554]}, "dispersion_cm-1": {"(ζ, 0, 0)": {"ζ = 0": [0, 0, 0, 59, 65, 74, 81, 106, 108, 124, 132, 142, 191, 242, 271, 278, 294, 341, 360, 374, 388, 400, 404, 411, 437, 448, 450, 456, 487, 489, 511, 520, 524, 529, 529, 584], "ζ = 1/2*": [43, 45, 69, 73, 86, 87, 92, 94, 107, 126, 141, 141, 193, 245, 262, 268, 295, 333, 355, 369, 384, 398, 411, 421, 424, 439, 453, 462, 487, 492, 512, 526, 526, 543, 544, 569], "ζ = 1": [44, 44, 61, 67, 79, 82, 88, 90, 102, 122, 128, 138, 200, 234, 272, 281, 288, 333, 359, 367, 382, 383, 409, 424, 425, 449, 457, 463, 469, 500, 511, 519, 522, 529, 562, 565]}, "(0, ζ, 0)": {"ζ = 0": [0, 0, 0, 59, 65, 73, 81, 106, 108, 124, 132, 143, 191, 252, 263, 272, 293, 343, 360, 377, 381, 399, 405, 417, 448, 450, 453, 459, 463, 505, 512, 517, 521, 525, 530, 586], "ζ = 1/2*": [25, 49, 59, 69, 74, 80, 87, 98, 100, 116, 124, 135, 195, 245, 268, 277, 291, 336, 359, 377, 388, 389, 402, 415, 436, 451, 457, 461, 467, 503, 511, 518, 522, 528, 541, 580], "ζ = 1": [44, 44, 61, 67, 79, 82, 88, 90, 102, 122, 128, 138, 200, 234, 272, 281, 288, 333, 359, 367, 382, 383, 409, 424, 425, 449, 457, 463, 469, 500, 511, 519, 522, 529, 562, 565]}, "(0, 0, ζ)": {"ζ = 0": [0, 0, 0, 59, 65, 73, 81, 106, 109, 124, 132, 142, 197, 242, 263, 271, 293, 341, 374, 374, 396, 400, 411, 417, 428, 448, 450, 456, 484, 489, 511, 520, 520, 525, 529, 581], "ζ = 1/4*": [26, 28, 57, 61, 74, 75, 78, 110, 112, 132, 132, 139, 197, 243, 262, 267, 295, 322, 376, 376, 396, 396, 412, 412, 432, 447, 452, 452, 485, 489, 516, 520, 524, 524, 538, 576], "ζ = 1/2": [46, 46, 49, 49, 75, 75, 103, 103, 127, 127, 138, 138, 224, 224, 262, 262, 300, 300, 378, 378, 391, 391, 414, 414, 439, 439, 453, 453, 486, 486, 519, 519, 524, 524, 562, 562]}}, "density_of_states": {"bin_width_cm-1": 40, "percent_of_modes": [1, 13, 13, 7, 2, 2, 7, 4, 2, 11, 8, 8, 8, 11, 2]}, "mean_frequency_cm-1": 305, "mean_frequency_by_element_cm-1": {"Mg": 350, "Cd": 120, "O": 414}, "debye_temperature_of_the_mean_frequency_K": 585, "widest_gap_cm-1": 37, "branch_groups": [{"branches": 12, "range_cm-1": [0, 152], "kinetic_energy_percent": {"Cd": 87}}, {"branches": 2, "range_cm-1": [189, 252], "kinetic_energy_percent": {"Mg": 52, "O": 31, "Cd": 17}}, {"branches": 2, "range_cm-1": [261, 281], "kinetic_energy_percent": {"Mg": 51, "O": 30, "Cd": 19}}, {"branches": 2, "range_cm-1": [288, 343], "kinetic_energy_percent": {"Mg": 53, "O": 35, "Cd": 12}}, {"branches": 18, "range_cm-1": [355, 586], "kinetic_energy_percent": {"O": 83, "Mg": 13}}], "zero_point_energy_meV_per_atom": 56.8, "vibrational_free_energy_meV_per_atom": {"50 K": 56, "100 K": 53, "200 K": 40, "298 K": 19, "600 K": -83, "1000 K": -275}, "vibrational_entropy_J_per_K_mol_atoms": {"50 K": 3.0, "100 K": 8.0, "200 K": 16.9, "298 K": 24.2, "600 K": 39.7, "1000 K": 52.0}, "isochoric_heat_capacity_J_per_K_mol_atoms": {"50 K": 5.1, "100 K": 9.5, "200 K": 16.5, "298 K": 20.2, "600 K": 23.6, "1000 K": 24.4}, "isochoric_specific_heat_at_298_K_J_per_g_K": 0.407, "mean_on_site_force_constant_N_per_m": {"Mg": 204, "Cd": 148, "O": 174}, "rms_displacement_along_one_axis_at_298_K_Å": {"Mg": 0.09, "Cd": 0.105, "O": 0.1}, "rms_displacement_along_one_axis_at_0_K_Å": {"Mg": 0.051, "Cd": 0.042, "O": 0.057}, "rms_displacement_by_axis_at_298_K_Å": {"Mg": {"a": 0.092, "b": 0.089, "c": 0.09}, "Cd": {"a": 0.105, "b": 0.103, "c": 0.109}, "O": {"a": 0.1, "b": 0.098, "c": 0.102}}}, "ground_state": {"method": "r²SCAN", "program": "dft", "energy_above_hull_meV_per_atom": 108, "magnetic_order": "none"}, "notes_on_the_results": {"notes": ["For the interpolation, each force constant, apart from the dipoles' part, which is summed by Ewald's method, is shared among its pair's periodic images, with weights that fall as the seventh power of their distance, and the shares are then adjusted to meet Born and Huang's conditions of rotational invariance and zero stress. That leaves the modes at the superlattice's own wavevectors as they were calculated.", "The zone's boundary is listed only where a wave doubles the cell. The softest mode there has 83% of its kinetic energy on Cd and 13% on O. Cd moves furthest.", "The dispersion's lines are in the reciprocal axes of the conventional cell, and run from Γ up to the wave that doubles the primitive cell. A point with * is interpolated, which is least sure for the lowest branches, and can make a real mode imaginary, or an imaginary one real. At ζ = 0 the longitudinal modes have their shift for that direction.", "The remaining notes are on the crystal's structure and ground state.", "Another structure of this formula, one from Alexandria in space group Cmc2_1, lies 23 meV per atom below the crystal."]}, "run_times": {"this_property": ["r²SCAN single point (12 atoms, 192 k-points): 30 s on 4 vCPUs (AMD EPYC).", "r²SCAN single point, 162 runs: from 8 s (12 atoms, 192 k-points) to 33 s (24 atoms, 96 k-points) on 16 vCPUs (AMD EPYC), summing to 56 min.", "r²SCAN DFPT permittivity and Born charges with their ground state (12 atoms, 135 k-points, 525-point k-mesh for the density and further k-points of its own for the field's response): 3.4 min on 16 vCPUs (AMD EPYC).", "phonopy, phonon spectrum and thermal properties from given force constants (12 atoms): 7 s on 4 vCPUs (AMD EPYC).", "phonopy, phonon spectrum and thermal properties from given force constants (12 atoms): 43 s on 1 vCPU (Intel Xeon).", "phonopy, phonon density of states from given force constants (12 atoms): 18 s on 1 vCPU (Intel Xeon).", "phonopy, phonon dispersion from given force constants (12 atoms): 1 s on 1 vCPU (Intel Xeon).", "Together these used 16 vCPU-hours."]}}